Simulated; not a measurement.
{"formula": "SrC2", "space_group": "I4/mmm", "property": "band gap", "method": {"name": "HSE06, without phonons or spin–orbit coupling, but for the values that name the coupling", "program": "dft", "known_error": "In our tests on 150 semiconductors to which it gave 1 to 4 eV, HSE06 missed the measured gap by 0.3 eV on average, and was up to about 1 eV too narrow in ionic ones."}, "notes": ["HSE06's band edges were sought on its k-mesh, at points where the ground state's bands lie at or near their edges, and where its own levels pointed to a narrower gap. So a place that symmetry doesn't fix is usually taken from those bands, and is only rough.", "Coordinates of k are in the reciprocal axes of the conventional cell."], "values": {"band_gap_eV": 2.95, "gap_type": "indirect", "valence_top_at": "near k = (0.02, 0, 0.8)", "conduction_bottom_at": "zone-boundary point k = (0.5, 0.5, 0)", "least_direct_gap_eV": 3.8, "least_direct_gap_at": "zone-boundary point k = (0.5, 0.5, 0)", "band_gap_with_spin_orbit_eV": 2.94}, "structure": {"cell": {"a": 4.101, "c": 6.806}, "sites": [["Sr", "2a", 0, 0, 0], ["C", "4e", 0, 0, 0.408]], "relaxed_in": "r²SCAN", "starting_structure": "a calculated one from the Materials Project"}, "ground_state": {"method": "r²SCAN", "program": "dft", "energy_above_hull_meV_per_atom": 11, "band_gap_eV": 2.01, "magnetic_order": "none"}, "notes_on_the_results": {"notes": ["The gap with spin–orbit coupling is HSE06's, less the 0.01 eV that the coupling takes from the gap in r²SCAN on this structure."]}, "run_times": {"this_property": ["HSE06 single point with band energies (3 atoms, 6×6×6 k-mesh, bands at 2 k-points): 7 s on 16 vCPUs (AMD EPYC).", "r²SCAN+SOC single point with band energies (3 atoms, 144 k-points, with a search for the band edges over many further k-points): 6 s on 4 vCPUs (AMD EPYC).", "Together these used 2.3 vCPU-minutes.", "Of these, the runs added for a study of the band edges with spin–orbit coupling (methods run: r²SCAN+SOC) used 24 vCPU-seconds.", "A calculation may also rest on runs that weren't added for it."]}}